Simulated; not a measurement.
{"formula": "Y2WO6", "space_group": "P2_12_12_1", "property": "relaxed structure and formation energy", "method": {"name": "r²SCAN", "program": "dft", "known_error": "On oxides and halides in our tests, it missed measured formation enthalpies by 0.07 eV per atom and volumes by 1% on average. Its competing phases and elements may have used any of our builds. Put on one zero, their energies agreed within 0.13 meV per atom in nine of ten, but about one magnetic run in fifty ended in another state."}, "notes": ["The values with spin–orbit coupling rest on a further run, with no atom moved. All the others leave it out.", "The hull is built from a list of measured and predicted phases of these elements, in the same method. Most of those were relaxed by a learned potential and then loosely by DFT, which in a few left the potential's cell as it was.", "In our tests the cohesive energies of 22 transition metals missed by 0.4 eV per atom on average, and a compound carries its elements' errors in proportion.", "A label such as Y1 counts that element's sites, in the structure's order.", "The formation energy is relative to hcp Y (ferromagnetic in r²SCAN, unlike the real metal; the moments lower that metal by about 40 meV per Y atom), bcc W and O₂ molecules.", "A real form can lie above another if it is made at high pressure or temperature. DFT can also misrank two forms, as r²SCAN puts rutile above anatase, and hcp Co above bcc.", "In a wide-gap oxide of Ti, V, Nb, Ta, Mo or W, the gap in r²SCAN is typically 0 to 15% below the measured edge of absorption, by our tests."], "caution": "Some of these results are doubtful; see the notes after them.", "values": {"formation_energy_eV_per_atom": -3.296, "energy_above_hull_meV_per_atom": 25, "cohesive_energy_eV_per_atom": 6.99, "band_gap_eV": 3.74, "gap_is_direct": false, "least_direct_gap_eV": 3.77, "density_g_per_cm3": 6.51, "volume_Å3_per_atom": 12.97, "magnetic_order": "none", "formation_energy_with_spin_orbit_eV_per_atom": -3.29, "band_gap_with_spin_orbit_eV": 3.69, "least_direct_gap_with_spin_orbit_eV": 3.72, "dimensions_of_bonding": 3, "is_polar": false, "nearest_neighbours_Å": {"W–O": 1.83, "Y–O": 2.21}, "neighbours": {"Y1": "8 O (6 at 2.22 to 2.52 and 2 at 2.84 to 2.95 Å)", "Y2": "8 O at 2.23 to 2.74 Å", "Y3": "8 O at 2.21 to 2.72 Å", "Y4": "7 O at 2.23 to 2.40 Å", "W1 and W2": "6 O at 1.83 to 2.14 Å", "O1, O2, O3 and O7": "1 W at 1.88 to 1.93 Å and 2 Y at 2.22 to 2.37 Å", "O4, O8, O11 and O12": "1 W at 1.87 to 2.00 Å and 3 Y (2 at 2.22 to 2.49 and 1 at 2.63 to 2.95 Å)", "O5 and O6": "1 W at 1.96 to 2.14 Å and 3 Y at 2.21 to 2.52 Å", "O9": "1 W at 1.83 Å and 2 Y at 2.44 and 2.51 Å", "O10": "1 W at 1.88 Å and 3 Y (1 at 2.24, 1 at 2.49 and 1 at 2.72 Å)"}, "shortest_distances_of_other_pairs_Å": {"Y–W": 3.26, "Y–Y": 3.61}, "lowest_mixture_of_other_formulas": [{"formula": "Y10W2O21", "space_group": "Pbcn", "share_of_atoms": 0.564, "formation_energy_eV_per_atom": -3.58, "structure_is_from": "the Materials Project"}, {"formula": "Y2W3O12", "space_group": "C2/c", "share_of_atoms": 0.436, "formation_energy_eV_per_atom": -2.866, "structure_is_by_analogy": true}], "energy_above_that_mixture_meV_per_atom": -27}, "measured": ["Measured at an unlisted temperature: a = 5.233 Å, b = 8.591 Å and c = 20.840 Å (Beaury et al., Acta Crystallographica B 37, 1166, 1981; COD 2106838). The relaxed volume is 0.3% smaller. In the measured cell, the relaxed fractional coordinates put every atom within 0.19 Å of its measured place.", "Measured on Y2WO6 (P21/m): density 6630 kg/m³.", "Measured on Y2WO6 (P21/m): density 6630 kg/m³, or 6.63 g/cm³.", "Measured on Y2WO6 (P2/c): formation enthalpy -2929 kJ/mol.", "Measured on Y2WO6 (P2/c): formation enthalpy -2929 kJ/mol, or -3.373 eV/atom.", "Measured: volume 13.01 Å³/atom (diffraction)."], "structure": {"cell": {"a": 5.231, "b": 8.58, "c": 20.807}, "sites": [["Y", "4a", 0.0082, 0.2478, 0.3006], ["Y", "4a", 0.0427, 0.0859, 0.0652], ["Y", "4a", -0.0399, 0.2448, 0.568], ["Y", "4a", 0.0887, 0.1042, 0.8346], ["W", "4a", 0.0142, 0.4773, 0.811], ["W", "4a", 0.0675, 0.4813, 0.0569], ["O", "4a", 0.1023, 0.817, 0.4014], ["O", "4a", 0.1226, 0.8267, 0.633], ["O", "4a", 0.1791, 0.6218, 0.753], ["O", "4a", 0.2861, 0.6207, 0.0025], ["O", "4a", 0.1785, 0.1091, 0.3804], ["O", "4a", 0.2722, 0.5545, 0.8711], ["O", "4a", 0.2262, 0.3181, 0.7784], ["O", "4a", 0.2544, 0.9717, 0.7503], ["O", "4a", 0.2405, 0.3249, 0.016], ["O", "4a", 0.1851, 0.0457, 0.502], ["O", "4a", 0.208, 0.1263, 0.6407], ["O", "4a", 0.2928, 0.5482, 0.1212]], "relaxed_in": "r²SCAN", "before_relaxation": {"source": "a calculated one from the Alexandria database", "space_group": "P2_12_12_1", "cell": {"a": 5.239, "b": 9.035, "c": 21.178}, "sites": [["Y", "4a", 0.0053, 0.2093, 0.2975], ["Y", "4a", 0.0102, 0.1232, 0.0645], ["Y", "4a", 0.0148, 0.2264, 0.5715], ["Y", "4a", 0.0263, 0.1146, 0.8329], ["W", "4a", 0.0055, 0.4797, 0.8123], ["W", "4a", 0.0129, 0.5001, 0.0581], ["O", "4a", 0.1708, 0.8361, 0.4039], ["O", "4a", 0.1898, 0.829, 0.6427], ["O", "4a", 0.2038, 0.6231, 0.7631], ["O", "4a", 0.2037, 0.6528, 0.0137], ["O", "4a", 0.2147, 0.1299, 0.3882], ["O", "4a", 0.219, 0.5221, 0.8855], ["O", "4a", 0.2203, 0.3199, 0.7824], ["O", "4a", 0.223, 0.971, 0.7609], ["O", "4a", 0.2246, 0.3483, 0.0231], ["O", "4a", 0.226, 0.0245, 0.5102], ["O", "4a", 0.229, 0.1317, 0.6527], ["O", "4a", 0.2423, 0.548, 0.13]]}}, "notes_on_the_results": {"notes": ["DFT reaches this structure both by itself and after a learned potential has taken the relaxation's first steps. No distortion of lower symmetry was looked for, except any that an order of spins or orbitals brings, so the crystal may be unstable against one.", "The crystal's relaxation moved far from the starting structure.", "Through its 7 to 8 O, each Y shares edges with 3 to 8 Y and 3 to 4 W, and corners with 0 to 4 Y and 0 to 2 W. Through its 6 O, W1 shares edges with 6 Y, and corners with 3 Y. Through its 6 O, W2 shares edges with 7 Y, and corners with 2 Y.", "The crystal lies 25 meV per atom above another structure of this formula, one from the Materials Project in space group P2/c. That structure has a formation energy of −3.321 eV per atom and 12.4 Å³ per atom, and is listed with 36 atoms in its primitive cell. On its own mesh of k-points, that structure's gap is 3.8 eV in r²SCAN. The Materials Project or the COD lists a sample in that space group.", "The relaxed crystal is itself among the listed phases, one from the Materials Project, and the Materials Project or the COD lists a sample in its space group.", "No moments survive from a start with parallel spins.", "The band gap is indirect, from the zone-boundary point k = (0, 0.5, 0.5) to Γ. The least direct gap lies at a point near k = (0.05, 0, 0). Here k is in the reciprocal axes of the conventional cell."]}, "run_times": {"relaxation_and_ground_state": ["The learned potential PET-MAD, first guess at the structure, which DFT may not use (72 atoms): 34 s on 4 vCPUs (AMD EPYC).", "r²SCAN single point, 3 runs (72 atoms): from 28 s to 58 s (both of those: 12 k-points, spin-polarised) on 16 vCPUs, summing to 2.4 min.", "r²SCAN single point (72 atoms, 8 k-points): 79 s on 4 vCPUs (Intel Xeon).", "r²SCAN relaxation, 2 runs (72 atoms): 25 s (8 k-points, 10 steps) and 30 s (12 k-points, 6 steps) on 16 vCPUs (AMD EPYC).", "r²SCAN single point with band energies, 3 runs (72 atoms, 12 k-points): from 51 s (bands at 18 k-points) to 2.1 min (bands at 44 k-points) on 16 vCPUs (Intel Xeon), summing to 3.9 min.", "r²SCAN+SOC single point with band energies (72 atoms, 8 k-points, bands at 16 k-points): 4.8 min on 16 vCPUs (Intel Xeon).", "Together these used 3.3 vCPU-hours."]}}